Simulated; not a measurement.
{"formula": "TiNb3Al2C2", "space_group": "P3m1", "property": "Bader charges", "method": {"name": "r²SCAN, with Bader's analysis of the density", "program": "our DFT code", "known_error": "In our tests on over 100 crystals, our DFT code's and VASP's mean charges of an element differed by 0.01 e in the median, and by about 0.3 e at most, in perchlorates, where our DFT code's match a calculation with all the electrons."}, "notes": ["Sites are numbered by element in the order of the structure's list, and are given only where an element's atoms differ by 0.05 e or more.", "A Bader charge is not an oxidation state: in a salt it's usually smaller, and in an alloy it also counts how the atoms share the space.", "Our own script averages the atoms' charges, and gives any maximum of the density on a bond between two like atoms of a non-metal or metalloid to those atoms.", "Electrons between the atoms, as in an electride, count as an atom's unless the density has a maximum there."], "values": {"mean_charges_e": {"Ti": 1.45, "Nb": 1.05, "Al": -0.41, "C": -1.88}, "charges_of_unlike_sites_e": {"Al1": -0.3, "Al2": -0.53, "C1": -1.83, "C2": -1.94}, "mean_basin_volumes_Å3": {"Ti": 10.1, "Nb": 14.6, "Al": 19.0, "C": 11.4}}, "structure": {"cell": {"a": 3.084, "c": 13.939}, "sites": [["Ti", "1a", 0, 0, 0], ["Nb", "1a", 0, 0, 0.3233], ["Nb", "1b", "1/3", "2/3", 0.5035], ["Nb", "1b", "1/3", "2/3", 0.8266], ["Al", "1a", 0, 0, 0.6648], ["Al", "1b", "1/3", "2/3", 0.1615], ["C", "1c", "2/3", "1/3", 0.4132], ["C", "1c", "2/3", "1/3", 0.9188]], "relaxed_in": "r²SCAN", "starting_structure": "a calculated one from the Materials Project"}, "ground_state": {"method": "r²SCAN", "program": "our DFT code", "energy_above_hull_meV_per_atom": 9, "magnetic_order": "none"}, "run_times": {"this_property": ["Our DFT code, r²SCAN single point with Bader charges (8 atoms, 972 k-points): 28 s on 4 vCPUs (AMD EPYC)."]}}